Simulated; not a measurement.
{"formula": "YbMnO3", "space_group": "P6_3cm", "property": "band gap", "method": {"name": "HSE06, without phonons or spin–orbit coupling", "program": "dft", "known_error": "In our tests on 44 magnetic insulators of 3d metals, HSE06 missed the measured gap, mostly an edge of absorption, by 0.7 eV on average, and was usually too wide."}, "notes": ["Excitations within a partly filled d shell can absorb light far below this gap.", "Spin–orbit coupling, which is left out, splits a partly filled f shell, and may change this gap markedly.", "The remaining notes are on the crystal's structure and ground state.", "r²SCAN binds trivalent Yb too weakly, by about 0.6 eV for each Yb atom beyond its usual error, and divalent YbCl₂ by 0.4, in our tests against measurement. It also puts Yb's filled 4f levels too high, which narrows the gap of a compound of divalent Yb or closes it.", "r²SCAN+U can choose the wrong magnetic order, or give one to a crystal that really has none."], "caution": "The crystal's structure or ground state is in some doubt; see the notes after the results.", "values": {"band_gap_eV": 2.61, "gap_type": "direct", "valence_top_at": "Γ", "conduction_bottom_at": "Γ", "least_direct_gap_eV": 2.61, "band_gap_with_spin_orbit_eV": null, "sizes_of_the_largest_moments_within_atomic_spheres_μB": {"Mn": 3.26, "Yb": 0.98}}, "measured": ["Measured: optical gap 1.35 eV (powder, absorption edge).", "Measured: ordered moment 3.41 μB (hexagonal manganite, single crystal, for Mn, 13 K, single-crystal neutron diffraction).", "Measured: ordered moment 1.77 μB (for Yb, on the 4b site, the larger of two, at 1.5 K, by neutron diffraction, on a powder).", "Measured: ordered moment 3.23 μB (for Mn, at 1.5 K, by neutron diffraction, on a powder).", "Measured: ordered moment 1.15 μB (hexagonal, powder, for Yb, 1.35 K, 170Yb Moessbauer spectroscopy).", "Measured: ordered moment 1.76 μB (hexagonal manganite, single crystal, for Yb, 2 K, single-crystal neutron diffraction)."], "structure": {"cell": {"a": 6.062, "c": 11.353}, "sites": [["Yb", "2a", 0, 0, 0], ["Yb", "4b", "1/3", "2/3", 0.0423], ["Mn", "6c", 0.3336, 0, 0.2744], ["O", "2a", 0, 0, 0.2989], ["O", "4b", "1/3", "2/3", 0.2543], ["O", "6c", 0.3066, 0, 0.1097], ["O", "6c", 0.3596, 0, 0.439]], "relaxed_in": "r²SCAN+U (U = 1.7 eV on Mn)", "starting_structure": "a measured one from the Crystallography Open Database"}, "ground_state": {"method": "r²SCAN+U", "program": "dft", "energy_above_hull_meV_per_atom": 0, "band_gap_eV": 0.78, "band_gap_with_spin_orbit_eV": 0.53, "magnetic_order": "ferrimagnetic", "kind_of_order_is_decided_in_this_method": false}, "notes_on_the_results": {"notes": ["Both edges belong to the majority spin.", "HSE06 with spin–orbit coupling isn't set up here for magnets. The change that the coupling makes in r²SCAN+U would leave a gap of 2.37 eV, but what it does to this partly filled shell there needn't hold in HSE06.", "The remaining notes are on the crystal's structure and ground state.", "The magnetic order is undecided, since the lowest states are too close to rank with confidence.", "The ground state's band edges weren't searched for again with spin–orbit coupling, so its gap with that may be too wide."]}, "run_times": {"this_property": ["HSE06 single point with band energies (30 atoms, 24 k-points, bands at 3 k-points, spin-polarised): 21 min on 16 vCPUs (Intel Xeon)."]}}